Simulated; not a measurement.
{"formula": "Y5CuAg4", "space_group": "P4/mmm", "property": "optical response and colour of a metal", "method": {"name": "r²SCAN", "program": "dft", "known_error": "In our tests on 21 metals, its reflectance near 633 nm missed the measured one by 4 percentage points in the median, but by 19 to 28 in copper, TiN and AuAl₂, and in an earlier test by 38 in VN."}, "notes": ["The spectrum is that of independent particles, without local fields or spin–orbit coupling. The free electrons' damping isn't calculated, but taken as 0.1 eV. The transitions between bands are smeared by 0.1 eV, and their lifetimes, which would smooth peaks and dips, are left out.", "A reflectance is a flat surface's at normal incidence, and the colour is that of its mirror reflection in daylight. They and ε are means over polarisations. The film is free-standing and has that mean ε, and the sunlight is AM1.5G. The sphere is far smaller than the wavelength, and a value for a range is a mean over photon energy.", "r²SCAN puts the filled d bands of Ag too high, so any transitions from them begin too low, in a true metal by some tenths of an eV.", "The lowest plasmon is taken as the first energy at which ε₁ rises through zero with an ε₂ under 2, or under 5 if that zero is sharp. The strongest peak of energy loss can lie far higher. Over 8 eV ε₁ often grazes zero, so the plasmon can be many eV wide, and another zero could have counted. Its energy hasn't been tested against measurement."], "values": {"unscreened_plasma_energy_of_free_electrons_eV": 4.71, "least_unscreened_plasma_energy_over_polarisations_eV": 4.38, "polarisation_of_plasmon_and_onset": "across c", "lowest_plasmon_eV": 11.51, "interband_onset_eV": null, "reflectance_percent": {"450 nm": 35, "550 nm": 38, "633 nm": 51, "650 nm": 54}, "permittivity_at_633_nm": {"ε1": -3.7, "ε2": 6.3}, "interband_ε2": {"0.5 eV": 56, "0.75 eV": 53, "1 eV": 25, "1.25 eV": 11, "1.5 eV": 6.5, "2 eV": 6.0, "3 eV": 5.6, "5 eV": 6.0}, "plasmonic_quality_−ε1/ε2_at_633_nm": 0.59, "colour_CIELAB": {"L*": 70, "a*": 7, "b*": 7, "C*": 10}, "sunlight_absorbed_by_an_opaque_piece_percent": 38, "daylight_through_a_10_nm_film_percent": 53, "width_of_hyperbolic_range_eV": 0.0, "absorption_of_a_small_sphere_in_water_um2_per_um3": {"400 to 700 nm": 33, "700 to 1350 nm": 7.2}, "mean_interband_ε2_from_800_to_2500_nm": 29}, "structure": {"cell": {"a": 3.59, "c": 18.023}, "sites": [["Y", "1a", 0, 0, 0], ["Y", "2g", 0, 0, 0.2033], ["Y", "2g", 0, 0, 0.4073], ["Cu", "1d", 0.5, 0.5, 0.5], ["Ag", "2h", 0.5, 0.5, 0.1017], ["Ag", "2h", 0.5, 0.5, 0.3046]], "relaxed_in": "r²SCAN", "starting_structure": "a calculated one from the Alexandria database"}, "ground_state": {"method": "r²SCAN", "program": "dft", "energy_above_hull_meV_per_atom": 7, "magnetic_order": "none"}, "notes_on_the_results": {"notes": ["The free electrons' plasma energy is 4.71 eV (4.9 across c and 4.4 along c). The plasmon is given for light polarised across c, where the crystal conducts best. That polarisation's ε₁ first rises through zero at 2.81 eV, but with an ε₂ of 6.1 that is too damped to count as a plasmon. The lowest zero that is sharp, or has little loss, is the plasmon at 11.51 eV.", "Up to 8 eV, the mean ε₂ of the transitions between bands has local peaks of 8.7 at 4.3 eV and 7.4 at 5.9 eV. For light polarised across c, the ε₂ of the transitions between bands is already over 1 at 0.3 eV, the lowest energy that is looked at, so no onset is given. A clear window, in which it stays under 1 just above the plasmon, is looked for only where the plasmon lies under 5 eV.", "Between 0.5 and 5 eV, a small sphere of it in water absorbs with its most prominent peak at 2.88 eV, where its cross-section for each volume is 37 μm² per μm³ and ε is 0.26 + 5.9i. By 5 eV that cross-section has risen further, to 73. The sphere's plasmon needs ε₁ near −3.5 and a small ε₂.", "From 4.39 eV to 4.46 eV, ε₁ is negative for one polarisation and positive for another. But to count as hyperbolic it has to be larger in size than ε₂ in both, and no such range is 0.05 eV wide. Within that stretch it comes nearest at 4.44 eV, where ε is 0.27 + 8.9i across c and −0.24 + 8.1i along c."]}, "run_times": {"this_property": ["r²SCAN single point with independent-particle optics (10 atoms, 288 k-points, 170 bands, k·p interpolation between the k-points): 2.3 min on 4 vCPUs (AMD EPYC)."]}}